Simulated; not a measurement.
{"series": "surface segregation, as the crystal changes (dopant: Te; face: (111)-2×2 with adatoms; cover: none)", "what_changes": "the crystal", "about": "These values are gathered from the members' own records, and the series may have further members that aren't given here. A pair of members is compared in the methods that have both. The methods disagree on it if two put it in opposite orders, each by more than any stated margin, and it's otherwise too close to tell if one is within that margin. Signs are counted likewise. A percentage is null where the mean size is within the margin. Agreement between methods doesn't show that they're right.", "quantities": [{"quantity": "the segregation energy from a deep layer to the lowest site in the outermost layer of the atoms that it replaces, with any cover left in place, in eV", "methods_and_checks": ["Plane-wave PAW DFT on slabs in the DFT code, with no zero-point terms. The structures were relaxed with r²SCAN+rVV10, and any other method is a single point on those. This sort of step missed our check against measurements. Against 6 measured segregation enthalpies on Si(001) and Ge(001), r²SCAN+rVV10 was off by 0.29 eV on average (53% of their mean size), and too low in 4. On the same structures the error was 0.30 eV (53%) in HSE06-D3(BJ), 0.26 eV (47%) in rev-vdW-DF2, 0.28 eV (51%) in RPBE. Of 9 differences over 0.3 eV between those cases, r²SCAN+rVV10 had the right sign in 8, and was off by 0.39 eV (72%) on average. The references are all one laboratory's, from growth that may not have reached equilibrium, and no compound was checked. RPBE has no dispersion term, so can put a state that dispersion binds, as it does a large adsorbed molecule, far too high. The methods' agreement is therefore also counted without it. "], "members": [{"member": "Ge", "note": "Its own record lists a doubt.", "r²SCAN+rVV10": -2.44, "HSE06-D3(BJ)": -2.36, "rev-vdW-DF2": -2.14, "RPBE": -2.28}, {"member": "Si", "note": "Its own record lists a doubt.", "r²SCAN+rVV10": -2.99, "HSE06-D3(BJ)": -2.94, "rev-vdW-DF2": -2.85, "RPBE": -2.93}], "agreement": {"margin": 0.03, "all methods but RPBE": {"on_each_member's_sign": {"agree": 2, "disagree": 0}, "on_each_pair's_order": {"agree": 1, "disagree": 0}}, "all methods": {"on_each_member's_sign": {"agree": 2, "disagree": 0}, "on_each_pair's_order": {"agree": 1, "disagree": 0}}, "HSE06-D3(BJ) against r²SCAN+rVV10": {"on_each_member's_sign": {"agree": 2, "disagree": 0}, "on_each_pair's_order": {"agree": 1, "disagree": 0}, "mean_difference": 0.065, "mean_absolute_difference_as_percent_of_the_mean_size": 2.4, "mean_absolute_difference_in_changes_between_members_as_percent_of_their_mean_size": 5.5}, "rev-vdW-DF2 against r²SCAN+rVV10": {"on_each_member's_sign": {"agree": 2, "disagree": 0}, "on_each_pair's_order": {"agree": 1, "disagree": 0}, "mean_difference": 0.22, "mean_absolute_difference_as_percent_of_the_mean_size": 8.1, "mean_absolute_difference_in_changes_between_members_as_percent_of_their_mean_size": 29.1}, "RPBE against r²SCAN+rVV10": {"on_each_member's_sign": {"agree": 2, "disagree": 0}, "on_each_pair's_order": {"agree": 1, "disagree": 0}, "mean_difference": 0.11, "mean_absolute_difference_as_percent_of_the_mean_size": 4.1, "mean_absolute_difference_in_changes_between_members_as_percent_of_their_mean_size": 18.2}}}, {"quantity": "the segregation energy from a deep layer to the lowest site in the second outermost layer of the atoms that it replaces, with any cover left in place, in eV", "methods_and_checks": ["Plane-wave PAW DFT on slabs in the DFT code, with no zero-point terms. The structures were relaxed with r²SCAN+rVV10, and any other method is a single point on those. This sort of step missed our check against measurements. Against 6 measured segregation enthalpies on Si(001) and Ge(001), r²SCAN+rVV10 was off by 0.29 eV on average (53% of their mean size), and too low in 4. On the same structures the error was 0.30 eV (53%) in HSE06-D3(BJ), 0.26 eV (47%) in rev-vdW-DF2, 0.28 eV (51%) in RPBE. Of 9 differences over 0.3 eV between those cases, r²SCAN+rVV10 had the right sign in 8, and was off by 0.39 eV (72%) on average. The references are all one laboratory's, from growth that may not have reached equilibrium, and no compound was checked. RPBE has no dispersion term, so can put a state that dispersion binds, as it does a large adsorbed molecule, far too high. The methods' agreement is therefore also counted without it. "], "members": [{"member": "Ge", "note": "Its own record lists a doubt.", "r²SCAN+rVV10": -2.12, "HSE06-D3(BJ)": -2.03, "rev-vdW-DF2": -1.86, "RPBE": -2.01}, {"member": "Si", "note": "Its own record lists a doubt. The program warned of one of its states in HSE06-D3(BJ).", "r²SCAN+rVV10": -2.49, "HSE06-D3(BJ)": -2.35, "rev-vdW-DF2": -2.23, "RPBE": -2.34}], "agreement": {"margin": 0.03, "all methods but RPBE": {"on_each_member's_sign": {"agree": 2, "disagree": 0}, "on_each_pair's_order": {"agree": 1, "disagree": 0}}, "all methods": {"on_each_member's_sign": {"agree": 2, "disagree": 0}, "on_each_pair's_order": {"agree": 1, "disagree": 0}}, "HSE06-D3(BJ) against r²SCAN+rVV10": {"on_each_member's_sign": {"agree": 2, "disagree": 0}, "on_each_pair's_order": {"agree": 1, "disagree": 0}, "mean_difference": 0.115, "mean_absolute_difference_as_percent_of_the_mean_size": 5.0, "mean_absolute_difference_in_changes_between_members_as_percent_of_their_mean_size": 13.5}, "rev-vdW-DF2 against r²SCAN+rVV10": {"on_each_member's_sign": {"agree": 2, "disagree": 0}, "on_each_pair's_order": {"agree": 1, "disagree": 0}, "mean_difference": 0.26, "mean_absolute_difference_as_percent_of_the_mean_size": 11.3, "mean_absolute_difference_in_changes_between_members_as_percent_of_their_mean_size": 0.0}, "RPBE against r²SCAN+rVV10": {"on_each_member's_sign": {"agree": 2, "disagree": 0}, "on_each_pair's_order": {"agree": 1, "disagree": 0}, "mean_difference": 0.13, "mean_absolute_difference_as_percent_of_the_mean_size": 5.6, "mean_absolute_difference_in_changes_between_members_as_percent_of_their_mean_size": 10.8}}}]}